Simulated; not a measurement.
{"formula": "Sr3Zn8In3", "space_group": "Immm", "property": "optical response and colour of a metal", "method": {"name": "r²SCAN", "program": "dft", "known_error": "In our tests on 21 metals, its reflectance near 633 nm missed the measured one by 4 percentage points in the median, but by 19 to 28 in copper, TiN and AuAl₂, and in an earlier test by 38 in VN."}, "notes": ["The spectrum is that of independent particles, without local fields or spin–orbit coupling. The free electrons' damping isn't calculated, but taken as 0.1 eV. The transitions between bands are smeared by 0.1 eV, and their lifetimes, which would smooth peaks and dips, are left out.", "A reflectance is a flat surface's at normal incidence, and the colour is that of its mirror reflection in daylight. They and ε are means over polarisations. The film is free-standing and has that mean ε, and the sunlight is AM1.5G. The sphere is far smaller than the wavelength, and a value for a range is a mean over photon energy.", "The lowest plasmon is taken as the first energy at which ε₁ rises through zero with an ε₂ under 2, or under 5 if that zero is sharp. The strongest peak of energy loss can lie far higher. Over 8 eV ε₁ often grazes zero, so the plasmon can be many eV wide, and another zero could have counted. Its energy hasn't been tested against measurement."], "structure": {"cell": {"a": 4.521, "b": 9.895, "c": 13.732}, "sites": [["Sr", "2a", 0, 0, 0], ["Sr", "4i", 0, 0, 0.3029], ["Zn", "8l", 0, 0.2646, 0.1515], ["Zn", "8l", 0, 0.367, 0.3324], ["In", "2d", 0.5, 0, 0.5], ["In", "4h", 0, 0.2188, 0.5]], "relaxed_in": "r²SCAN", "starting_structure": "a calculated one from the Alexandria database"}, "values": {"unscreened_plasma_energy_of_free_electrons_eV": 4.35, "least_unscreened_plasma_energy_over_polarisations_eV": 3.81, "polarisation_of_plasmon_and_onset": "along a", "lowest_plasmon_eV": 11.15, "interband_onset_eV": null, "reflectance_percent": {"450 nm": 69, "550 nm": 71, "633 nm": 72, "650 nm": 72}, "permittivity_at_633_nm": {"ε1": -17, "ε2": 22}, "interband_ε2": {"0.5 eV": 89, "0.75 eV": 61, "1 eV": 49, "1.25 eV": 38, "1.5 eV": 34, "2 eV": 21, "3 eV": 7.9, "5 eV": 4.2}, "plasmonic_quality_−ε1/ε2_at_633_nm": 0.75, "colour_CIELAB": {"L*": 88, "a*": -1, "b*": 2, "C*": 2}, "sunlight_absorbed_by_an_opaque_piece_percent": 29, "daylight_through_a_10_nm_film_percent": 21, "width_of_hyperbolic_range_eV": 0.0, "absorption_of_a_small_sphere_in_water_um2_per_um3": {"400 to 700 nm": 16, "700 to 1350 nm": 3.4}, "mean_interband_ε2_from_800_to_2500_nm": 51}, "ground_state": {"method": "r²SCAN", "program": "dft", "energy_above_hull_meV_per_atom": 85, "magnetic_order": "none"}, "notes_on_the_results": {"notes": ["The free electrons' plasma energy is 4.35 eV (5.1 along a, 3.8 along b and 4.0 along c). The plasmon is given for light polarised along a, where the crystal conducts best. With the transitions between bands, the lowest plasmon lies at 11.15 eV, where that polarisation's ε₁ rises through zero and ε₂, with the free electrons' part, is 0.52.", "For light polarised along a, the ε₂ of the transitions between bands is already over 1 at 0.3 eV, the lowest energy that is looked at, so no onset is given. A clear window, in which it stays under 1 just above the plasmon, is looked for only where the plasmon lies under 5 eV.", "At 633 nm, depending on the polarisation, it reflects 71% along a, 72% along b and 73% along c, a contrast of 2 points.", "The absorption of a small sphere of it in water has no strong, clear peak between 0.5 and 5 eV, but rises to 129 μm² per μm³ by 5 eV. The sphere's plasmon needs ε₁ near −3.5 and a small ε₂."]}, "run_times": {"this_property": ["r²SCAN single point with independent-particle optics (14 atoms, 288 k-points, 144-point k-mesh for the optics, 187 bands, k·p interpolation between the k-points): 68 s on 16 vCPUs (AMD EPYC)."]}}